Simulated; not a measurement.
{"material": "amorphous Si₅₂N₂₃H₁₈B₇ at 2.011 g/cm³", "nominal_atomic_percent": {"B": 7.0, "H": 18.0, "N": 23.0, "Si": 52.0}, "how_its_cells_were_made": "Learned potentials (NEPs) cooled 6 melts of about 114 atoms (starting temperature 3000 to 3400 K) at 6.5 to 28 K/ps, at the stated density. Of several coolings of each, the amorphous one of lowest energy was annealed by the learned potential PET-MAD. The amorphous ones were 4 from NEP89 and 2 from the NEP fitted to PBEsol. VASP, in r²SCAN+rVV10 without spin, then relaxed each glass's atoms at 0 K. Springs hindered gas molecules from forming while it was hot. The density is an input. So fast a quench leaves far more dangling bonds than a real film has, and the composition may really crystallise or unmix.", "cell": "Number 1 of 6. One cell's values scatter about the glass's.", "atoms_in_the_cell": {"B": 8, "H": 20, "N": 26, "Si": 59}, "structure": {"method": "A learned potential's quench, last relaxed in r²SCAN+rVV10 by our DFT code.", "cubic_cell_side_angstrom": 12.067, "positions_angstrom": {"B": [[10.36, 4.61, 1.0], [9.1, 5.61, 9.18], [7.23, 9.17, 9.92], [10.73, 9.23, 0.62], [7.48, 6.63, 1.25], [8.4, 8.55, 6.38], [11.87, 11.21, 1.73], [6.5, 1.46, 11.16]], "H": [[7.08, 0.56, 1.92], [12.06, 0.33, 1.71], [5.98, 3.87, 8.95], [10.35, 8.49, 8.03], [7.62, 11.09, 9.33], [9.84, 1.26, 4.6], [6.39, 9.11, 6.13], [8.36, 8.87, 9.68], [8.61, 1.52, 11.33], [10.3, 4.11, 2.09], [5.79, 6.48, 2.44], [7.99, 12.02, 11.31], [8.33, 11.67, 5.5], [5.52, 8.5, 10.93], [10.27, 3.92, 0.02], [9.03, 9.58, 6.48], [10.89, 2.2, 10.59], [11.44, 11.98, 5.0], [10.19, 8.93, 10.68], [7.03, 3.38, 11.75]], "N": [[10.66, 6.43, 3.64], [5.99, 9.57, 5.29], [7.81, 0.94, 11.17], [5.31, 0.6, 10.97], [0.94, 7.55, 3.03], [9.45, 4.64, 8.1], [7.42, 8.21, 7.29], [7.72, 6.1, 9.24], [11.42, 11.52, 5.91], [8.78, 7.71, 5.2], [6.35, 8.17, 10.45], [10.28, 8.45, 11.56], [10.64, 8.59, 1.93], [1.67, 10.29, 5.21], [0.34, 10.48, 2.82], [11.27, 10.6, 0.55], [6.07, 6.35, 1.47], [6.25, 2.86, 11.35], [8.03, 6.55, 11.97], [7.01, 5.41, 6.72], [11.31, 8.89, 4.74], [8.3, 6.93, 2.4], [10.44, 6.02, 0.86], [6.87, 10.54, 9.74], [10.13, 5.99, 10.12], [5.6, 5.44, 11.06]], "Si": [[5.11, 1.96, 6.11], [3.01, 3.71, 9.77], [3.73, 4.22, 2.23], [4.76, 0.62, 4.16], [9.71, 6.81, 11.57], [6.89, 6.55, 10.68], [4.78, 5.7, 0.53], [5.75, 11.96, 2.14], [3.39, 8.0, 6.4], [8.99, 0.91, 5.79], [5.34, 3.9, 10.31], [7.37, 2.61, 5.8], [3.21, 5.01, 7.84], [4.52, 6.93, 8.21], [0.16, 1.71, 11.07], [5.1, 10.95, 5.67], [5.36, 11.37, 9.81], [0.17, 11.45, 11.39], [8.03, 4.19, 7.29], [11.71, 9.12, 8.03], [11.82, 11.17, 9.04], [1.67, 6.67, 7.21], [4.29, 0.49, 0.34], [11.85, 5.64, 9.75], [1.34, 4.14, 2.91], [3.54, 3.7, 5.96], [5.86, 8.57, 3.87], [3.08, 2.12, 1.48], [3.97, 7.2, 4.18], [2.52, 1.08, 3.6], [2.08, 11.5, 8.52], [3.35, 10.22, 10.06], [4.58, 4.92, 4.32], [1.67, 1.81, 9.09], [2.53, 10.99, 0.01], [10.45, 7.42, 5.08], [0.04, 9.94, 5.83], [7.68, 7.05, 4.04], [10.94, 0.51, 7.19], [2.86, 10.38, 6.48], [3.11, 7.91, 9.97], [1.57, 4.9, 11.27], [1.12, 3.13, 0.69], [1.86, 10.91, 3.58], [0.28, 2.43, 7.17], [6.84, 6.77, 7.82], [2.51, 7.67, 2.3], [0.94, 7.59, 9.17], [5.09, 0.11, 7.57], [11.85, 8.87, 3.11], [6.84, 4.99, 4.99], [0.3, 6.07, 3.73], [5.6, 9.67, 1.79], [11.22, 4.45, 7.75], [11.92, 5.95, 6.08], [3.26, 9.84, 1.99], [10.0, 7.0, 2.2], [1.58, 2.78, 4.99], [2.82, 6.8, 0.04]]}}, "density": {"method": "It's an input.", "g_per_cm3": 2.01}, "pressure": {"method": "The static pressure at that density, in r²SCAN+rVV10 by our DFT code.", "known_error": "It was within 1.5 GPa of VASP's in 19 films. It depends on the quench, and isn't a prediction of a deposited film's stress.", "gpa": -0.4}, "thermal_conductivity": {"method": "Calculated by the harmonic theory of Allen and Feldman, in r²SCAN+rVV10 without spin, by our plane-wave PAW DFT code. That relaxed the cell's atoms again at its volume, to 0.003 eV/Å, and found its force constants by perturbation theory, at 500 eV and the k-point (¼, ¼, ¼). They were interpolated to 4×4×4 wavevectors. The long-ranged forces of the Born charges are left out in this cell, and the levels there are smeared by 0.05 eV. A mode's diffusivity sums its couplings to the others by the heat flux, and we gave that sum's delta function a Gaussian's standard deviation of 1.3 meV, which is four spacings of the lower half of the modes. The modes have Bose–Einstein statistics, and the structure is frozen at every temperature. Anharmonicity, the long free paths of sound waves, any electrons' heat and a film's interfaces are left out.", "known_error": "It failed its check, and can read far too low. For 17 films of silicon nitride, silicon and carbon at room temperature, it gave a median 0.7 of the measured value, and 0.4 to 1.0 for eight in ten. It told them apart no better than one constant does. Hydrogenated silicon came out at a third of the measured value, and a bulk diamond-like carbon at under a tenth. Three carbon films read 0.8 to 1.5 at room temperature, and 0.4 to 0.9 at 100 K.", "cautions": ["Some of these results are doubtful; see the notes after them."], "at_300_k_w_per_m_k": 0.602, "along_x_y_and_z_at_300_k_w_per_m_k": [0.525, 0.594, 0.686], "by_temperature_w_per_m_k": {"100 K": 0.337, "150 K": 0.455, "200 K": 0.528, "250 K": 0.573, "300 K": 0.602, "400 K": 0.635, "500 K": 0.653, "600 K": 0.663}, "notes_on_the_results": {"cautions": ["In this cell, halving or doubling the Gaussian changes the value at 100 K by 11%.", "Its response to a field was very uneven, or off by over 10% by the program's estimate, so it was run again without the field."]}}, "run_times": ["r²SCAN+rVV10 relaxation, perturbation theory with a field and Allen–Feldman sums in our DFT code (113 atoms): 1,572 s on 16 vCPUs (AMD EPYC).", "r²SCAN+rVV10 relaxation, perturbation theory and Allen–Feldman sums in our DFT code (113 atoms): 1,404 s on 16 vCPUs (AMD EPYC)."]}